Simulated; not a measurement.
{"formula": "KPbP", "space_group": "P6_3mc", "property": "refractive index and optical absorption", "method": {"name": "r²SCAN+rVV10 by independent particles, moved to HSE06's gap, without excitons, local fields, phonons or spin–orbit coupling", "program": "dft", "known_error": "In our tests on 54 crystals with direct gaps over 1.2 eV, it missed the refractive index measured below the gap by 3% on average, while Abbe numbers were about a quarter too high, and absorption near the edge was often only half the measured."}, "notes": ["If p, d or f levels of Pb form a band edge, spin–orbit coupling mixes them, which can shrink the spread between polarisations."], "caution": "Some of these results are doubtful; see the notes after them.", "structure": {"cell": {"a": 4.14, "c": 12.367}, "sites": [["K", "2b", "1/3", "2/3", 0], ["Pb", "2a", 0, 0, 0.2264], ["P", "2b", "1/3", "2/3", 0.3329]], "relaxed_in": "r²SCAN+rVV10", "starting_structure": "a calculated one, made by putting other elements into a structure from the Materials Project or the Crystallography Open Database and relaxing it with the learned potential PET-OMat"}, "values": {"refractive_index_at_long_wavelengths": 3.08, "electronic_permittivity": 9.48, "refractive_index_at_589_nm": 3.81, "refractive_index_at_589_nm_by_polarisation": {"across c": 4.19, "along c": 2.93}, "birefringence_at_long_wavelengths": 0.408, "birefringence_at_589_nm": 1.26, "abbe_number": null, "onset_of_direct_absorption_at_1_per_μm_eV": 1.06, "onset_above_band_gap_eV": 0.12, "onset_of_direct_absorption_at_10_per_μm_eV": 2.03, "direct_absorption_at_589_nm_per_μm": 12, "efficiency_of_an_ideal_solar_cell_0.5_μm_thick_by_direct_absorption_percent": 25.1}, "ground_state": {"method": "r²SCAN+rVV10", "program": "dft", "energy_above_hull_meV_per_atom": 5, "magnetic_order": "none"}, "notes_on_the_results": {"notes": ["Every transition is moved up by 0.15 eV, which makes the least direct gap 1.03 eV, as in HSE06. The band gap in HSE06 is 0.94 eV, and without phonons nothing is absorbed between the two.", "The transition across r²SCAN+rVV10's least direct gap, at Γ, is allowed: its Kane energy 2|p|²/m is 1.42 eV, as a mean over polarisations (0.00 across c and 4.2 along c).", "Some polarisation reaches 1 per μm at 1.03 eV, and at 1.52 eV all of them do, a spread of 0.49 eV. By axis, it is first reached at 1.52 eV across c and 1.03 eV along c.", "Up to 8 eV, the mean ε₂, smoothed by 0.1 eV, has peaks of 12 at 2.8 eV, 15 at 3.6 eV and 12 at 4.3 eV.", "Light of 589 nm lies above the direct gap, so the index there is the real part of a complex one, which we haven't tested and which can change fast with the wavelength. The mean index rises by 0.0470 from 656 to 486 nm, for an Abbe number of 60.0, which doesn't count, since the crystal absorbs at or near those wavelengths.", "Sunlight (AM1.5G) offers 51.5 mA/cm² above the band gap of 0.94 eV, of which a film 500 nm thick on a mirror, with no reflection at its front, absorbs 42.2 by direct transitions. With only the radiative loss of a perfect absorber with that gap, a film's efficiency would be 25.1%.", "Spin–orbit coupling, which is left out, narrows the least direct gap by 0.08 eV, and may move the onsets by as much.", "The onsets share the error of HSE06's gap. In our tests on 27 semiconductors to which it gave under 1 eV, HSE06 missed the measured gap by 0.2 eV on average.", "The remaining notes are on the crystal's structure and ground state.", "Spin–orbit coupling narrows the gap in r²SCAN+rVV10 little, if at all. In our tests on such compounds of Pb, Bi or Po, that gap was typically 20 to 30% narrower than HSE06's, which may itself be too wide."]}, "run_times": {"this_property": ["HSE06 single point with band energies (6 atoms, 147 k-points, bands at 3 k-points): 25 s on 16 vCPUs (AMD EPYC).", "r²SCAN+rVV10 single point with independent-particle optics (6 atoms, 243 k-points, 61 bands, k·p interpolation between the k-points): 18 s on 4 vCPUs (Intel Xeon).", "r²SCAN+rVV10 single point with independent-particle optics (6 atoms, 243 k-points, 1 k-point for the optics, 11 empty bands): 19 s on 4 vCPUs (Intel Xeon).", "Together these used 9.1 vCPU-minutes."]}}